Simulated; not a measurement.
{"formula": "Ca2EuSbO6", "space_group": "Pc", "property": "orbital make-up of the electronic states", "method": {"name": "r²SCAN, with Löwdin's projections of the states", "program": "our DFT code", "known_error": "In our tests on 61 crystals, our DFT code and VASP agreed within 0.05 eV on a centre and 1 point on a share nine times in ten, but another choice of orbitals often changes a share by 10 to 60% of itself, and typically moves a centre by 0.1 eV, or by 0.3 for an early metal's d and 0.7 for a metal's p."}, "notes": ["Our DFT code projects the states on free atoms' orbitals, made orthogonal by Löwdin's method, and our own script averages over energy, so counts and shares are approximate.", "A shell's centre is the mean energy of the middle 80% of its filled states, over all its element's atoms, and its marks are the means around their 10% and 90% points. Its count includes its share of the bonds, so a formally empty shell has one too.", "What a shell has below the lowest energy that is counted, as in the 2s bands of N, O and F, is left out, so its count can be short.", "Energies are from the valence-band top, and states are counted down to −12 eV, or −17 for Sb 5s. A shell may have gaps between its marks, so its centre is a mean and needn't be a level. Weight in a distant band can pull a mark far out, and the centre too.", "The shares of the highest filled and the lowest empty state are means over any states that are degenerate with them. Those within 0.3 eV can differ, since a flatter band nearby can outweigh that state.", "The rest of the states lies in shells that aren't named, such as most elements' outer s, or in no orbital, as between the atoms. Most metals' empty p shells aren't projected on, so their neighbours' counts and shares take in part of that weight.", "The empty d shell of Ca is projected on for the shares, and not for the counts.", "The d shells of Ca and Eu are wide enough to take in part of the neighbours' states, so their weight in the filled states can be too high.", "These states are calculated without spin–orbit coupling, which would split Eu 4f and Sb 5p.", "The remaining notes are on the crystal's structure and ground state.", "r²SCAN puts Eu's filled 4f levels too high, which narrows the gap of a compound of divalent Eu or closes it, and its volume can be 5% too small. It also binds trivalent Eu too weakly, by about 0.6 eV for each Eu atom beyond its usual error, in our test against measurement.", "Beside the open 4f shell of trivalent Ce, Eu or Yb, the gap in r²SCAN usually opens at the 4f levels, and was 4 to 8 times too narrow in our tests on five oxides.", "r²SCAN can choose the wrong magnetic order, or give one to a crystal that really has none."], "caution": "The crystal's structure or ground state is in some doubt; see the notes after the results.", "structure": {"cell": {"a": 5.596, "b": 5.86, "c": 9.809, "beta": 124.36}, "sites": [["Ca", "2a", 0, 0.1974, 0], ["Ca", "2a", 0.2295, 0.2459, 0.7466], ["Eu", "2a", 0.4521, 0.3119, 0.4882], ["Sb", "2a", 0.7308, 0.2452, 0.2488], ["O", "2a", 0.0796, 0.0691, 0.3082], ["O", "2a", 0.3927, 0.4275, 0.199], ["O", "2a", 0.4948, 0.0403, 0.6754], ["O", "2a", 0.6222, 0.3112, 0.0212], ["O", "2a", 0.8315, 0.1875, 0.4767], ["O", "2a", 0.9878, 0.4786, 0.8253]], "relaxed_in": "r²SCAN", "starting_structure": "a guess, made by putting other elements into another crystal's structure, and relaxing or resizing it with learned potentials"}, "values": {"filled_shells": {"Eu 5d": {"electrons_per_atom": 1.2, "centre_eV": -2.37, "lower_mark_eV": -4.3, "upper_mark_eV": -1.0}, "Eu 4f": {"electrons_per_atom": 6.2, "centre_eV": -0.86, "lower_mark_eV": -1.7, "upper_mark_eV": -0.2}, "Sb 5s": {"electrons_per_atom": 0.7, "centre_eV": -7.21, "lower_mark_eV": -8.3, "upper_mark_eV": -7.1}, "Sb 5p": {"electrons_per_atom": 1.0, "centre_eV": -4.08, "lower_mark_eV": -4.3, "upper_mark_eV": -3.5}, "O 2p": {"electrons_per_atom": 5.1, "centre_eV": -1.8, "lower_mark_eV": -4.2, "upper_mark_eV": -0.6}}, "shares_within_0.3_eV_of_the_valence_band_top_percent": {"Eu 4f": 52, "O 2p": 45, "Ca 3d": 1, "Eu 5d": 1, "the rest": 2}, "shares_within_0.3_eV_of_the_conduction_band_bottom_percent": {"Eu 4f": 84, "O 2p": 13, "Eu 5d": 1, "the rest": 1}, "shares_of_the_highest_filled_state_percent": {"O 2p": 61, "Eu 4f": 37, "the rest": 2}, "shares_of_the_lowest_empty_state_percent": {"Eu 4f": 88, "O 2p": 9, "Eu 5d": 1, "the rest": 1}, "other_spins_edge_below_the_valence_band_top_eV": 0.26, "other_spins_edge_above_the_conduction_band_bottom_eV": 3.81, "top_and_bottom_have_opposite_spins": false}, "ground_state": {"method": "r²SCAN", "program": "our DFT code", "energy_above_hull_meV_per_atom": 2, "magnetic_order": "ferromagnetic", "kind_of_order_is_decided_in_this_method": false}, "notes_on_the_results": {"notes": ["The remaining notes are on the crystal's structure and ground state.", "Its Eu has a moment of about 6 μB, which marks it as trivalent, or nearly so. The real trivalent ion has no moment in its ground state, since its orbital moment, which is left out here, cancels its spin. r²SCAN also puts its one empty majority-spin 4f level at or just above the Fermi level, which closes any real gap or makes it far too narrow.", "The magnetic order is undecided, since the lowest states are too close to rank with confidence.", "The gap depends on the order: in r²SCAN and on the same k-points, another state, with opposed spins and no net moment, has a gap that is 0.08 eV wider."]}, "run_times": {"this_property": ["Our DFT code, r²SCAN single point with density of states, 2 runs (20 atoms, 160 k-points, 700-point k-mesh for the density of states, spin-polarised): 7.9 to 9.3 min each on 16 vCPUs (Intel Xeon).", "Of these, the runs added for the analysis of the shells (methods run: r²SCAN) used 2.1 vCPU-hours.", "Of these, the runs added for the analysis of the band edges (methods run: r²SCAN) used 2.5 vCPU-hours.", "A calculation may also rest on runs that weren't added for it."]}}